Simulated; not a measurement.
{"formula": "Rb2AgPS4", "space_group": "P-1", "property": "orbital make-up of the electronic states", "method": {"name": "r²SCAN+rVV10, with Löwdin's projections of the states", "program": "our DFT code", "known_error": "In our tests on 61 crystals, our DFT code and VASP agreed within 0.05 eV on a centre and 1 point on a share nine times in ten, but another choice of orbitals often changes a share by 10 to 60% of itself, and typically moves a centre by 0.1 eV, or by 0.3 for an early metal's d and 0.7 for a metal's p."}, "notes": ["Our DFT code projects the states on free atoms' orbitals, made orthogonal by Löwdin's method, and our own script averages over energy, so counts and shares are approximate.", "A shell's centre is the mean energy of the middle 80% of its filled states, over all its element's atoms, and its marks are the means around their 10% and 90% points. Its count includes its share of the bonds, so a formally empty shell has one too.", "Energies are from the valence-band top, and states are counted down to −12 eV, or −17 for Rb 4p, P 3p and S 3p. A shell may have gaps between its marks, so its centre is a mean and needn't be a level. Weight in a distant band can pull a mark far out, and the centre too.", "The shares of the highest filled and the lowest empty state are means over any states that are degenerate with them. Those within 0.3 eV can differ, since a flatter band nearby can outweigh that state.", "These states are calculated without spin–orbit coupling, which would split Rb 4p.", "The remaining notes are on the crystal's structure and ground state.", "r²SCAN+rVV10 puts Cu's and Ag's filled d levels too high, so such a compound's gap is typically 0.6 to 1.1 eV too narrow, and can close."], "caution": "Some of these results are doubtful; see the notes after them.", "structure": {"cell": {"a": 6.608, "b": 6.846, "c": 10.895, "alpha": 95.13, "beta": 107.68, "gamma": 111.35}, "sites": [["Rb", "2i", 0.0587, 0.0204, 0.3102], ["Rb", "2i", 0.3487, 0.7309, 0.1023], ["Ag", "2i", 0.2845, 0.5911, 0.4147], ["P", "2i", 0.3668, 0.6441, 0.7338], ["S", "2i", 0.0732, 0.5599, 0.7841], ["S", "2i", 0.3419, 0.3689, 0.6233], ["S", "2i", 0.3439, 0.2305, 0.0989], ["S", "2i", 0.374, 0.8687, 0.62]], "relaxed_in": "r²SCAN+rVV10", "starting_structure": "a calculated one from the Materials Project"}, "values": {"filled_shells": {"Rb 4p": {"electrons_per_atom": 6.0, "centre_eV": -10.45, "lower_mark_eV": -10.6, "upper_mark_eV": -10.3}, "Ag 4d": {"electrons_per_atom": 9.8, "centre_eV": -2.93, "lower_mark_eV": -4.0, "upper_mark_eV": -1.1}, "P 3p": {"electrons_per_atom": 2.8, "centre_eV": null, "lower_mark_eV": null, "upper_mark_eV": -4.1}, "S 3p": {"electrons_per_atom": 4.8, "centre_eV": -2.3, "lower_mark_eV": -5.7, "upper_mark_eV": -0.4}}, "shares_within_0.3_eV_of_the_valence_band_top_percent": {"S 3p": 80, "Ag 4d": 17, "the rest": 3}, "shares_within_0.3_eV_of_the_conduction_band_bottom_percent": {"S 3p": 43, "P 3p": 5, "Ag 4d": 1, "the rest": 51}, "shares_of_the_highest_filled_state_percent": {"S 3p": 81, "Ag 4d": 17, "the rest": 2}, "shares_of_the_lowest_empty_state_percent": {"S 3p": 38, "P 3p": 1, "Ag 4d": 1, "the rest": 60}}, "ground_state": {"method": "r²SCAN+rVV10", "program": "our DFT code", "energy_above_hull_meV_per_atom": 0, "magnetic_order": "none"}, "notes_on_the_results": {"notes": ["Part of P 3p lies far down, among the s bands, which pull its lower mark down to −12.9 eV, and can pull its centre too, which comes out at −7.70 eV, so neither is given as a value.", "The highest energy at which Rb 4p holds most of the states is −10.28 eV, and the next band begins 1.80 eV above that.", "The rest of the states lies in shells that aren't named, such as most elements' outer s, or in no orbital, as between the atoms. At the conduction-band bottom it is so large that the named shells are a poor description. Most metals' empty p shells aren't projected on, so their neighbours' counts and shares take in part of that weight."]}, "run_times": {"this_property": ["Our DFT code, r²SCAN+rVV10 single point with density of states (16 atoms, 48 k-points, 486-point k-mesh for the density of states): 53 s on 16 vCPUs (AMD EPYC)."]}}